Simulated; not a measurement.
{"formula": "LiZrCoSn", "space_group": "F-43m", "property": "orbital make-up of the electronic states", "method": {"name": "r²SCAN, with Löwdin's projections of the states", "program": "our DFT code", "known_error": "In our tests on 61 crystals, our DFT code and VASP agreed within 0.05 eV on a centre and 1 point on a share nine times in ten, but another choice of orbitals often changes a share by 10 to 60% of itself, and typically moves a centre by 0.1 eV, or by 0.3 for an early metal's d and 0.7 for a metal's p."}, "notes": ["Our DFT code projects the states on free atoms' orbitals, made orthogonal by Löwdin's method, and our own script averages over energy, so counts and shares are approximate.", "A shell's centre is the mean energy of the middle 80% of its filled states, over all its element's atoms, and its marks are the means around their 10% and 90% points. Its count includes its share of the bonds, so a formally empty shell has one too.", "Energies are from the valence-band top, and states are counted down to −12 eV, or −17 for Zr 4d, Sn 5s and Sn 5p. A shell may have gaps between its marks, so its centre is a mean and needn't be a level. Weight in a distant band can pull a mark far out, and the centre too.", "The shares of the highest filled and the lowest empty state are means over any states that are degenerate with them. Those within 0.3 eV can differ, since a flatter band nearby can outweigh that state.", "The rest of the states lies in shells that aren't named, such as most elements' outer s, or in no orbital, as between the atoms. Most metals' empty p shells aren't projected on, so their neighbours' counts and shares take in part of that weight.", "These states are calculated without spin–orbit coupling, which would split Sn 5p.", "The remaining notes are on the crystal's structure and ground state.", "In an intermetallic compound, boride, carbide or silicide of a transition metal, the gap in r²SCAN can be too wide as well as too narrow."], "values": {"filled_shells": {"Zr 4d": {"electrons_per_atom": 3.3, "centre_eV": -1.74, "lower_mark_eV": -4.8, "upper_mark_eV": -0.4}, "Co 3d": {"electrons_per_atom": 8.0, "centre_eV": -1.11, "lower_mark_eV": -2.5, "upper_mark_eV": -0.4}, "Sn 5s": {"electrons_per_atom": 1.3, "centre_eV": -8.01, "lower_mark_eV": -8.8, "upper_mark_eV": -5.7}, "Sn 5p": {"electrons_per_atom": 3.3, "centre_eV": -2.83, "lower_mark_eV": -4.5, "upper_mark_eV": -0.7}}, "shares_within_0.3_eV_of_the_valence_band_top_percent": {"Co 3d": 58, "Zr 4d": 22, "Sn 5p": 13, "the rest": 6}, "shares_within_0.3_eV_of_the_conduction_band_bottom_percent": {"Co 3d": 52, "Zr 4d": 33, "Sn 5p": 9, "the rest": 6}, "shares_of_the_highest_filled_state_percent": {"Co 3d": 66, "Zr 4d": 18, "Sn 5p": 9, "the rest": 6}, "shares_of_the_lowest_empty_state_percent": {"Co 3d": 59, "Zr 4d": 28, "Sn 5p": 7, "the rest": 6}}, "structure": {"cell": {"a": 6.263}, "sites": [["Li", "4a", 0, 0, 0], ["Zr", "4c", 0.25, 0.25, 0.25], ["Co", "4b", 0.5, 0.5, 0.5], ["Sn", "4d", 0.75, 0.75, 0.75]], "relaxed_in": "r²SCAN", "starting_structure": "a calculated one from the Open Quantum Materials Database"}, "ground_state": {"method": "r²SCAN", "program": "our DFT code", "energy_above_hull_meV_per_atom": 0, "magnetic_order": "none"}, "run_times": {"this_property": ["Our DFT code, r²SCAN single point with density of states (4 atoms, 7×7×7 k-mesh, 15×15×15 k-mesh for the density of states): 25 s on 4 vCPUs (Intel Xeon)."]}}